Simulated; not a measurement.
{"material": "amorphous Ge₂₆Ga₈Te₆₆", "nominal_atomic_percent": {"Ga": 8.0, "Ge": 26.0, "Te": 66.0}, "how_its_cells_were_made": "A learned potential (a NEP) cooled 6 melts of about 100 atoms (starting temperature 1200 K) at 0.7 K/ps, under 0.3 GPa, and another, PET-MAD, annealed them. VASP, in r²SCAN+rVV10 without spin, then relaxed each glass's atoms and volume at 0 K. The melts were cooled under a load, which was chosen to bring six trial glasses near their measured densities. So fast a quench leaves more disorder than a real glass has, and the composition may really crystallise or unmix.", "cell": "Number 2 of 6. One cell's values scatter about the glass's.", "atoms_in_the_cell": {"Ga": 8, "Ge": 26, "Te": 66}, "structure": {"method": "A learned potential's quench, last relaxed in r²SCAN+rVV10 by our DFT code.", "cubic_cell_side_angstrom": 15.018, "positions_angstrom": {"Ga": [[2.59, 1.4, 4.88], [9.07, 14.89, 11.39], [5.72, 2.24, 2.59], [8.15, 8.91, 8.63], [0.29, 9.24, 8.65], [7.82, 11.17, 5.45], [10.6, 13.69, 4.73], [12.49, 2.01, 4.75]], "Ge": [[13.23, 6.27, 1.07], [2.07, 6.32, 7.38], [7.7, 6.33, 11.64], [2.53, 12.47, 0.4], [5.73, 13.94, 5.04], [1.89, 14.44, 8.4], [11.81, 1.5, 0.6], [11.96, 4.31, 7.68], [4.21, 5.0, 11.93], [11.22, 9.55, 1.89], [0.09, 9.74, 5.39], [9.82, 11.58, 13.31], [9.37, 9.79, 11.64], [7.34, 8.74, 14.95], [11.49, 0.81, 8.48], [6.5, 2.8, 11.05], [6.74, 5.8, 2.49], [6.7, 3.83, 14.51], [13.93, 12.94, 0.05], [9.69, 2.55, 1.69], [1.44, 7.46, 11.86], [11.14, 7.14, 9.93], [12.69, 14.74, 11.76], [1.15, 13.97, 12.1], [0.71, 6.01, 0.96], [3.56, 12.61, 5.9]], "Te": [[12.77, 8.61, 14.97], [10.79, 1.29, 12.85], [5.57, 10.64, 14.24], [13.96, 3.71, 6.09], [2.73, 10.13, 5.14], [13.05, 10.63, 3.63], [12.97, 4.52, 10.14], [7.47, 12.96, 7.35], [8.71, 6.27, 8.96], [14.71, 7.42, 6.77], [10.14, 7.64, 3.27], [4.02, 2.4, 6.86], [7.12, 0.68, 9.8], [14.36, 8.72, 11.01], [8.82, 5.08, 0.98], [13.96, 1.18, 2.78], [14.44, 4.38, 13.1], [14.89, 13.48, 9.83], [6.89, 8.95, 6.4], [10.86, 6.59, 6.99], [8.56, 3.87, 12.27], [9.15, 10.79, 0.75], [10.62, 9.83, 9.27], [1.93, 7.73, 14.4], [6.63, 12.09, 3.35], [0.98, 3.08, 3.61], [0.91, 11.68, 13.45], [9.87, 2.75, 8.04], [7.92, 13.28, 13.08], [14.69, 0.46, 13.66], [12.04, 4.44, 14.63], [12.54, 14.82, 6.27], [6.54, 8.39, 2.49], [2.18, 1.9, 9.0], [14.85, 10.38, 1.45], [1.58, 7.43, 3.08], [0.95, 12.96, 2.37], [14.28, 11.25, 7.4], [3.87, 10.47, 1.37], [4.66, 4.46, 1.62], [10.68, 13.68, 9.67], [3.76, 13.99, 11.94], [8.54, 15.0, 5.76], [3.06, 5.94, 4.88], [10.47, 11.15, 5.32], [13.63, 1.79, 9.77], [11.47, 14.14, 2.24], [3.61, 8.54, 10.95], [12.31, 11.95, 12.85], [4.54, 2.55, 12.82], [9.95, 7.44, 12.69], [12.58, 6.41, 3.61], [3.83, 14.59, 14.66], [3.75, 12.66, 8.58], [7.49, 1.25, 0.93], [6.96, 9.91, 10.75], [6.5, 2.78, 5.06], [1.7, 4.97, 11.09], [1.07, 3.54, 0.26], [6.95, 5.49, 5.07], [2.95, 8.94, 8.24], [10.01, 2.73, 4.31], [4.06, 0.26, 2.99], [1.31, 14.22, 5.82], [5.39, 4.68, 9.61], [5.73, 6.56, 13.53]]}}, "density": {"method": "The volume that VASP's r²SCAN+rVV10 gave after the learned potential's quench.", "known_error": "It was about 4% under the measured density in 32 chalcogenide glasses and films.", "g_per_cm3": 5.33}, "thermal_conductivity": {"method": "Calculated by the harmonic theory of Allen and Feldman, in r²SCAN+rVV10 without spin, by our plane-wave PAW DFT code. That relaxed the cell's atoms again at its volume, to 0.003 eV/Å, and found its force constants by perturbation theory, at 420 eV and Γ. They were interpolated to 4×4×4 wavevectors. The long-ranged forces of the Born charges are left out in this cell, where the filled and empty levels at that k-point, which may be a defect's, lie within 0.5 eV, and the levels there are smeared by 0.05 eV. A mode's diffusivity sums its couplings to the others by the heat flux, and we gave that sum's delta function a Gaussian's standard deviation of 0.3 meV, which is four spacings of the lower half of the modes. The modes have Bose–Einstein statistics, and the structure is frozen at every temperature. Anharmonicity, the long free paths of sound waves, any electrons' heat and a film's interfaces are left out.", "known_error": "It usually reads low, and it failed its check on changes. For about 35 chalcogenide glasses and films at room temperature, it gave a median of about 0.75 of the measured value, and 0.6 to 1.15 for eight in ten. Most bulk selenides read about 0.7, as did Ge₂Sb₂Te₅, the best-measured film, while one laboratory's films and two Te-rich glasses mostly read high. It followed the changes among bulk Ge–Ga–Se glasses, but among like tellurides it did worse than assuming none. Other temperatures are unchecked, and many such glasses soften or crystallise below 600 K.", "at_300_k_w_per_m_k": 0.128, "along_x_y_and_z_at_300_k_w_per_m_k": [0.122, 0.123, 0.137], "by_temperature_w_per_m_k": {"100 K": 0.12, "150 K": 0.125, "200 K": 0.126, "250 K": 0.127, "300 K": 0.128, "400 K": 0.128, "500 K": 0.128, "600 K": 0.128}}, "run_times": ["r²SCAN+rVV10 relaxation, perturbation theory and Allen–Feldman sums in our DFT code (100 atoms): 4,606 s on 16 vCPUs (AMD EPYC)."]}